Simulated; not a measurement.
{"formula": "Zn2SiO4", "space_group": "R-3", "property": "relaxed structure and ground state", "method": {"name": "r²SCAN", "program": "VASP 6.6.1", "in_general": "The crystal is relaxed with density functional theory in VASP, a plane-wave PAW code, using r²SCAN, a meta-GGA functional, with spin. DFT starts from a learned potential's guess (PET-MAD or PET-OMat) where that lies near the starting structure, and from the starting structure too where the guess goes far. A few collinear magnetic orders are tried wherever a moment survives, and the relaxation keeps the starting symmetry unless such an order lowers it. All this is at 0 K, for perfectly ordered crystals, without zero-point energy, spin–orbit coupling, a Hubbard U or long-range dispersion forces. VASP gives the energies, forces and stresses, and our own optimiser moves the atoms and the cell, with the stress corrected for the finite cutoff."}, "values": {"volume_Å3_per_atom": 12.45, "density_g_per_cm3": 4.25, "formation_energy_eV_per_atom": -2.259, "cohesive_energy_eV_per_atom": 4.95, "band_gap_eV": 3.47, "least_direct_gap_eV": 3.47, "magnetic_order": "none"}, "structure": {"cell": {"a": 13.959, "c": 9.297}, "sites": [["Zn", "18f", 0.0169, 0.2094, 0.0844], ["Zn", "18f", 0.0223, 0.2145, 0.4184], ["Si", "18f", 0.0154, 0.2113, 0.7504], ["O", "18f", 0.0036, 0.3218, 0.7487], ["O", "18f", 0.0768, 0.2056, 0.8964], ["O", "18f", 0.0819, 0.2078, 0.607], ["O", "18f", 0.105, 0.2156, 0.25]], "relaxed_in": "r²SCAN", "starting_structure": "a measured one from the Crystallography Open Database", "before_relaxation": {"space_group": "R-3", "cell": {"a": 13.948, "c": 9.315}, "sites": [["Zn", "18f", 0.0174, 0.2091, 0.0846], ["Zn", "18f", 0.0231, 0.215, 0.4186], ["Si", "18f", 0.0161, 0.2116, 0.7506], ["O", "18f", 0.0042, 0.322, 0.751], ["O", "18f", 0.0773, 0.2056, 0.8964], ["O", "18f", 0.0836, 0.2092, 0.6074], ["O", "18f", 0.106, 0.2164, 0.2505]]}}, "measured": ["Measured at an unlisted temperature: a = 13.948 Å and c = 9.315 Å (Klaska et al., Acta Crystallographica B, 1978; COD 9007627). The relaxed volume is the same. In the measured cell, the relaxed fractional coordinates put every atom within 0.03 Å of its measured place."], "notes_on_the_results": {"notes": ["Relaxed Zn₂SiO₄: space group R-3, 42 atoms in the primitive cell, 12.45 Å³ per atom, 4.25 g/cm³", "Neighbours: Zn1 and Zn2 have 4 O at 1.94 to 1.98 Å [ZnO₄ tetrahedron, angles 104 to 117°]. Si has 4 O (2 at 1.63 and 2 at 1.64 Å) [SiO₄ tetrahedron]. O1, O2, O3 and O4 have 1 Si at 1.63 to 1.64 Å and 2 Zn at 1.94 to 1.98 Å. The shortest Zn–Si distance is 3.09 Å and Zn–Zn 3.11 Å.", "Formation energy: −2.259 eV per atom, from hcp Zn (space group P6_3/mmc), Si (space group Fd-3m) and O₂ molecules.", "Cohesive energy: 4.95 eV per atom, from free atoms. The elements' own are Zn 1.46, Si 4.67, O 2.81.", "Magnetism: no moments survive from a start with parallel spins.", "Band gap (r²SCAN): 3.47 eV, direct, at Γ."]}, "run_times": {"this_calculation": ["The learned potential PET-MAD, first guess at the structure, which DFT may not use (42 atoms): 16 s on 4 vCPUs (AMD EPYC).", "VASP, r²SCAN single point, 2 runs (42 atoms): 5.5 min (3×3×3 k-mesh, spin-polarised, light settings) and 10 min (54 k-points) on 16 vCPUs (AMD EPYC).", "The learned potential PET-OMat, finite-difference Hessian to precondition DFT's relaxation (42 atoms): 13 s on 4 vCPUs (AMD EPYC).", "VASP, r²SCAN relaxation (42 atoms, 3×3×3 k-mesh, 3 steps): 9.2 min on 16 vCPUs (AMD EPYC).", "VASP, r²SCAN single point with band energies (42 atoms, 3×3×3 k-mesh, bands at 50 k-points): 26 min on 16 vCPUs (AMD EPYC).", "Together these used 14 vCPU-hours."]}}